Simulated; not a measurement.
{"formula": "CuTi2Se4", "space_group": "Fd-3m", "property": "plasma frequency and Fermi velocity", "method": {"name": "r²SCAN", "program": "The DFT code and BoltzTraP2 26.3.1", "known_error": "In our tests on 28 metals, its plasma frequencies missed the measured ones by 13% in the median and were mostly too high, most of all in the magnets Fe and FeSn, at 1.7 and 2.6 times the measured."}, "notes": ["BoltzTraP2 interpolated the bands from 455 irreducible k-points. The sums over the Fermi surface are at 300 K, without spin–orbit coupling. The plasma frequency is Drude's, unscreened. All electrons are taken to have one mean free path λ, which isn't calculated. Correlations that make electrons heavier are left out.", "These are the figures of the magnetic order that is given, and can change much with that order.", "The remaining notes are on the crystal's structure and ground state.", "Without a U, r²SCAN can turn an insulating sulfide or selenide with moments into a metal, as r²SCAN did GaV₄S₈ in our tests, though most such metals had no gap in HSE06 either."], "caution": "The crystal's structure or ground state is in some doubt; see the notes after the results.", "structure": {"origin_choice": 2, "cell": {"a": 10.52}, "sites": [["Cu", "8a", 0.125, 0.125, 0.125], ["Ti", "16d", 0.5, 0.5, 0.5], ["Se", "32e", 0.2545, 0.2545, 0.2545]], "relaxed_in": "r²SCAN", "starting_structure": "a calculated one from the Alexandria database"}, "values": {"plasma_frequency_eV": 1.9, "rms_fermi_velocity_1e5_m_per_s": 2.47, "resistivity_times_mean_free_path_1e-16_ohm_m2": 35.1, "spin_polarisation_of_current_percent": 85}, "ground_state": {"method": "r²SCAN", "program": "dft", "energy_above_hull_meV_per_atom": 4, "magnetic_order": "ferromagnetic"}, "notes_on_the_results": {"notes": ["The mean plasma frequency is 1.83 eV for the majority spin and 0.51 eV for the minority spin, which add in squares. In these sums the two spins have 0.44 and 0.03 states per eV and atom, with root-mean-square velocities of 2.45 and 2.82 × 10⁵ m/s. With one relaxation time, the current's spin polarisation is 85%, in favour of the majority spin.", "The remaining notes are on the crystal's structure and ground state.", "DFT often gives a metal weak moments that the real one lacks, so this one's may not be real."]}, "run_times": {"this_property": ["r²SCAN single point with band energies, 9 runs (14 atoms, 8×8×8 k-mesh, spin-polarised): from 24 s (bands at 35 k-points) to 1.7 min (bands at 320 k-points) on 16 vCPUs, summing to 9.0 min.", "BoltzTraP2, band interpolation and Boltzmann transport, 5 runs (14 atoms): from 3 s (12 bands, 20 irreducible k-points) to 8 s (13 bands, 455 irreducible k-points) on 4 vCPUs (AMD EPYC), summing to 24 s.", "Together these used 2.4 vCPU-hours."]}}